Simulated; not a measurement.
{"formula": "Nb2SnC", "space_group": "P6_3/mmc", "property": "relaxed structure and ground state", "method": {"name": "r²SCANh", "program": "dft", "in_general": "The crystal is relaxed with density functional theory in a plane-wave PAW code, using r²SCANh, a hybrid of r²SCAN with a tenth of exact exchange, with spin. DFT starts from a learned potential's guess (PET-MAD or PET-OMat) where that lies near the starting structure, and from the starting structure too where the guess goes far. A few collinear magnetic orders are tried wherever a moment survives, and the relaxation keeps the starting symmetry unless such an order lowers it. All this is at 0 K, for perfectly ordered crystals, without zero-point energy, spin–orbit coupling, a Hubbard U or long-range dispersion forces. Here r²SCAN relaxes each crystal first and searches its magnetic orders. r²SCANh then relaxes it again on a coarser k-mesh, and its energy is corrected to the usual mesh by the change that r²SCAN shows between the two. That leaves an error of about 2 meV per atom in an insulator, and up to 20 in a metal. Where both functionals give a crystal no moments and a gap of over 0.15 eV, and r²SCAN shows that the coarser mesh displaces its structure, that is corrected in the same way."}, "notes": ["r²SCANh began from r²SCAN's result, and ran on a coarser k-mesh. Its energy is corrected to the usual mesh by the change that r²SCAN shows between the two, which in a metal leaves it uncertain by 5 to 20 meV per atom."], "structure": {"cell": {"a": 3.257, "c": 13.719}, "sites": [["Nb", "4f", "1/3", "2/3", 0.5828], ["Sn", "2c", "1/3", "2/3", 0.25], ["C", "2a", 0, 0, 0]], "relaxed_in": "r²SCANh", "starting_structure": "a calculated one from the Materials Project", "before_relaxation": {"space_group": "P6_3/mmc", "cell": {"a": 3.283, "c": 13.769}, "sites": [["Nb", "4f", "1/3", "2/3", 0.5833], ["Sn", "2c", "1/3", "2/3", 0.25], ["C", "2a", 0, 0, 0]]}}, "values": {"volume_Å3_per_atom": 15.75, "density_g_per_cm3": 8.34, "formation_energy_eV_per_atom": -0.515, "band_gap_eV": 0.0, "magnetic_order": "none"}, "notes_on_the_results": {"notes": ["Relaxed Nb₂SnC: space group P6_3/mmc, 8 atoms in the primitive cell, 15.75 Å³ per atom, 8.34 g/cm³", "Neighbours: Nb has 3 C at 2.20 Å, 9 Nb (3 at 2.95 and 6 at 3.26 Å) and 3 Sn at 2.97 Å. Sn has 6 Nb at 2.97 Å and 6 Sn at 3.26 Å [anticuboctahedron]. C has 6 Nb at 2.20 Å [CNb₆ octahedron, angles 84 to 96°].", "Formation energy: −0.515 eV per atom, from bcc Nb (space group Im-3m), grey Sn (space group Fd-3m) and graphite (space group P6_3/mmc).", "Magnetism: no moments. No lower state with moments came from a search in r²SCAN, or from a start with high spins in r²SCANh.", "r²SCAN had relaxed the crystal to 15.91 Å³ per atom.", "Band gap (r²SCANh): none, so it is a metal."]}, "run_times": {"this_calculation": ["r²SCAN single point, 7 runs (8 atoms): from 3 s (128 k-points) to 21 s (900 k-points) on 4 vCPUs, summing to 62 s.", "r²SCAN relaxation, 2 runs (8 atoms, 4 steps): 15 s (432 k-points) and 22 s (900 k-points) on 4 vCPUs (Intel Xeon Platinum 8488C).", "r²SCANh single point, 3 runs (8 atoms, 128 k-points): from 40 s (spin-polarised) to 53 s on 16 vCPUs, summing to 2.3 min.", "r²SCANh relaxation (8 atoms, 128 k-points, 6 steps): 2.4 min on 16 vCPUs (Intel Xeon).", "Together these used 80 vCPU-minutes."]}}